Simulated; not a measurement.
{"formula": "Ca2TiVO6", "space_group": "P2_1/c", "property": "magnetic ground state among collinear orders", "method": {"name": "r²SCAN+U (U = 1.4 eV on Ti and 1 eV on V)", "program": "dft", "known_error": "On oxides and halides with a U in our tests, it told rightly whether a magnet has a net moment or is an antiferromagnet in 158 of 184, missed measured ordered moments by 0.3 μB on average, and gave an order to 10 of 11 that really have none. Its competing phases and elements may have used one too. Put on one zero, their energies agreed within 0.13 meV per atom in nine of ten, but about one magnetic run in fifty ended in another state."}, "notes": ["The moments are spins alone, and a site's is that within a sphere whose radius is about 0.4 of its atom's shortest bond.", "A label such as O2 counts that element's sites, in the structure's order.", "A U can give moments to a compound with one d electron that really has none, as it does the metal SrVO₃, and VO₂, whose ions really pair."], "caution": "Some of these results are doubtful; see the notes after them.", "values": {"magnetic_order": "ferromagnetic", "kind_of_order_is_decided_in_this_method": true, "net_moment_μB_per_formula_unit": 1.0, "magnetisation_T": 0.11, "site_moments_μB": {"Ti": 0.03, "V": 0.78, "O2": -0.03}, "list_of_orders": [{"order": "parallel spins", "energy_meV_per_magnetic_atom": 0}, {"order": "spins opposed in all of the V–V pairs at 5.34 Å and 2/5 at 5.38 Å", "energy_meV_per_magnetic_atom": 2.9}, {"order": "spins opposed in none of the V–V pairs at 5.34 Å and 2/5 at 5.38 Å", "energy_meV_per_magnetic_atom": 4.1}, {"order": "spins opposed in none of the V–V pairs at 5.34 Å and 3/5 at 5.38 Å", "energy_meV_per_magnetic_atom": 4.5}]}, "structure": {"cell": {"a": 5.338, "b": 5.386, "c": 9.305, "beta": 124.91}, "sites": [["Ca", "4e", 0.2422, 0.0391, 0.749], ["Ti", "2a", 0, 0, 0], ["V", "2d", 0.5, 0, 0.5], ["O", "4e", 0.1687, 0.2113, 0.461], ["O", "4e", 0.2622, 0.7181, 0.4633], ["O", "4e", 0.3209, 0.0178, 0.2488]], "relaxed_in": "r²SCAN+U (U = 1.4 eV on Ti and 1 eV on V)", "starting_structure": "a calculated one from the Alexandria database"}, "ground_state": {"method": "r²SCAN+U", "program": "dft", "energy_above_hull_meV_per_atom": 7}, "notes_on_the_results": {"notes": ["By their coarse meshes of k-points, the list's energies can be several meV off.", "This is the lowest state found from nine collinear starts. The list's distances and energies, per V, are from rougher runs with fewer k-points, on the structure relaxed from parallel spins. With the full k-points, and relaxed only where that promised a gain, the best other state lies 2.9 meV per V higher. The list leaves out further states, from +7.2 up.", "The electrons with a U may settle in several states, and this is the lowest that a search found in this cell."]}}